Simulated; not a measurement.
{"molecule": "SnHMe3", "what": "The cross section and rate for the ionisation of hydridotrimethyltin by electrons, with its polarisability, in the gas", "formula": "C3H10Sn", "ligands": {"Me": "methyl"}, "about": "Each species is calculated as one molecule in vacuum, in its lowest form found. Molecules are chosen to fill series, and some have never been made.", "series": ["The ions of MHMe3, in the gas", "The ions of SnMe3X, in the gas", "The ions of SnHX3, in the gas", "The ions of SnH₄₋ₙMeₙ, in the gas", "The ions of SnHMeₙ, in the gas"], "method": {"structure": "The lowest form found of the neutral, a singlet, from starts that the learned potential OrbMol-v2 proposed. It was relaxed in ωB97X-D3(BJ), in PySCF.", "cross_section": "The binary-encounter-Bethe (BEB) model of Kim and Rudd (Phys. Rev. A 50, 3954), a formula with no fitted constant, on the binding and kinetic energies of Hartree–Fock orbitals from PySCF 2.15.1. Those are in def2-TZVP. The level with the largest share (95%) of the orbital that ωB97X-D3(BJ)'s ion lacks is moved to ωB97M-V's vertical ionisation energy, as is any that lies above that, and the others keep Hartree–Fock's energies, which are often too deep. The rates depend strongly on those levels, so they're rougher than the peak. It's the total over all the ions that a collision gives, but leaves out excitation followed by autoionisation. Orbitals of like energies are listed together. Atoms beyond Ne have that basis uncontracted, and SBKJC core potentials, after Huo and Kim (Chem. Phys. Lett. 319, 576). Ionisation from those cores is left out.", "on_G₀W₀'s_levels": "The same sum, on ωB97X-D3(BJ)'s orbitals in that basis, with their binding energies from PySCF's G₀W₀ (density-fitted, by analytic continuation), and with no level moved. Each estimates a band of the photoelectron spectrum, without spin–orbit coupling, though beyond about 20 eV a real band often breaks up into satellites. Levels that DFT puts deeper than 40 eV only keep DFT's energies, and are marked so. A level's make-up is Löwdin's, in the free atoms' orbitals.", "dipole_and_polarisability": "ωB97M-V without its VV10 term, in PySCF, with all electrons in x2c-TZVPPall and diffuse functions. The polarisability is the electronic part alone, from the dipole in small static fields."}, "checks_against_measurements": ["On 13 measured peak cross sections of main-group molecules (etchants, CO2 and halides of Si, Ga, Ge and Sn), BEB on Hartree–Fock's levels is off by a mean of 1.54 Å² (20.6%), and it misses the limits that were set beforehand (20% in values, 50% in their differences, and 85% of those with the right sign). Its mean signed error is -9.8%, and its largest is 3.71 Å². Its differences between related molecules are 38% off, and 10 of the 11 that are clearly not zero have the right sign. On those 13, BEB on G₀W₀'s levels is off by 22.7%, and misses the limits too. On 7 more (alcohols, oxides of nitrogen and C2H2), which are too few to judge, the two are off by 12.5% and 20.6%, or 16.1% and 19.5% with a rough value for SiMe4.", "The rates, and the cross sections away from the peak, aren't checked.", "On 240 measured photoelectron bands up to 20 eV, of 50 small closed-shell molecules with no metal (matched in order), G₀W₀ is off by a mean of 0.24 eV (1.6%) and at most 1.0 eV, which passes the limit of 3% that was set beforehand. On 58 measured first bands of closed shells, many with heavy atoms, G₀W₀ is off by a mean of 0.15 eV (1.3%) and at most 0.5 eV, which passes the limit of 3% that was set beforehand. Radicals' aren't checked.", "On 16 measured polarisabilities (of hydrides, halides, three metallocenes and OsO4), ωB97M-V is off by a mean of 0.31 Å³ (3.6%), which passes the limit of 6% that was set beforehand, as do its trends. It had no case like this one, so this counts as unchecked."], "vertical_ionisation_energy_eV": {"ωB97M-V": 9.88, "PBE0-D3(BJ)": 9.65, "r²SCAN-D4": 9.49, "B2GP-PLYP-D3(BJ)": 9.81, "CCSD(T)": 9.93}, "Hartree–Fock_orbitals_[binding_eV,kinetic_eV,electrons]": [[10.7, 25.4, 4, "moved to the ionisation energy"], [11.3, 17.4, 2], [14.7, 25.7, 6], [15.0, 24.1, 6], [16.6, 14.7, 2], [24.8, 32.6, 4], [25.5, 29.6, 2], [305.0, 436.0, 6]], "BEB_cross_section_Å²": {"10 eV": 0.0368, "12 eV": 0.77, "15 eV": 2.1, "20 eV": 5.5, "30 eV": 9.95, "50 eV": 13.2, "70 eV": 13.6, "100 eV": 12.9, "200 eV": 9.87, "500 eV": 5.61, "1000 eV": 3.35}, "its_peak": {"eV": 66, "Å²": 13.6}, "BEB_rate_coefficient_for_Maxwellian_electrons_m³_per_s": {"kT = 2 eV": {"value": 3.9e-16, "with_the_methods'_highest_and_lowest_ionisation_energies": [3.8e-16, 4.7e-16]}, "kT = 3 eV": {"value": 3.1e-15, "with_the_methods'_highest_and_lowest_ionisation_energies": [3e-15, 3.5e-15]}, "kT = 5 eV": {"value": 2e-14, "with_the_methods'_highest_and_lowest_ionisation_energies": [2e-14, 2.1e-14]}, "kT = 10 eV": {"value": 1e-13, "with_the_methods'_highest_and_lowest_ionisation_energies": [1e-13, 1e-13]}}, "on_G₀W₀'s_levels": {"G₀W₀_levels_[binding_eV,kinetic_eV,electrons,make-up]": [[10.2, 26.2, 4, "72% C 2p"], [10.8, 18.1, 2, "49% H 1s, 24% Sn 5p"], [13.9, 26.3, 6, "59% C 2p, 38% H 1s"], [14.2, 24.3, 6, "59% C 2p, 36% H 1s"], [15.5, 15.3, 2, "38% C 2p, 35% Sn 5s"], [21.9, 33.6, 4, "52% C 2s, 39% H 1s"], [22.4, 29.6, 2, "50% C 2s, 36% H 1s"], [279.1, 435.6, 6, "99% C 1s", "DFT's"]], "BEB_cross_section_Å²": {"12 eV": 0.673, "15 eV": 2.29, "20 eV": 5.97, "30 eV": 10.8, "50 eV": 14.1, "70 eV": 14.5, "100 eV": 13.7, "200 eV": 10.4, "500 eV": 5.91, "1000 eV": 3.53}, "its_peak": {"eV": 66, "Å²": 14.5}, "BEB_rate_coefficient_for_Maxwellian_electrons_m³_per_s": {"kT = 2 eV": 3.7e-16, "kT = 3 eV": 3.2e-15, "kT = 5 eV": 2.1e-14, "kT = 10 eV": 1.1e-13}, "agreement": "Its first level, at 10.24 eV, is 3% above ωB97M-V's vertical ionisation energy without its spin–orbit shift. Its peak is 7% above that on Hartree–Fock's levels, and its rate at kT = 3 eV is 2% above theirs."}, "in_ωB97M-V": {"dipole_moment_D": 0.55, "mean_polarisability_Å³": 12.1}, "atoms_in_ωB97X-D3(BJ)_Å": "Sn 0.000 0.000 0.000; H -1.038 -1.274 0.493; C 1.774 -0.818 -0.860; H 2.449 -0.010 -1.180; H 1.533 -1.436 -1.738; H 2.306 -1.446 -0.130; C -0.998 1.211 -1.447; H -1.917 1.644 -1.025; H -0.344 2.034 -1.771; H -1.270 0.616 -2.332; C 0.513 1.192 1.695; H -0.387 1.626 2.155; H 1.033 0.587 2.453; H 1.178 2.015 1.392", "run_times": ["ωB97X-D3(BJ) relaxations of a neutral species, with its vibrations, and its single points in four functionals and with spin–orbit coupling, and its ions at that structure, its Hartree–Fock orbitals and its dipole in small fields, in PySCF (14 atoms): 441 s on 4 vCPUs (AMD EPYC).", "ωB97X-D3(BJ) single points of a neutral and its cation, with the neutral's Hartree–Fock orbitals and G0W0 levels, in PySCF (14 atoms): 50 s on 4 vCPUs (Intel Xeon)."]}